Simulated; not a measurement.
{"formula": "BeSe", "space_group": "P-3m1", "property": "dielectric response", "method": {"name": "r²SCAN perturbation theory for the field, and r²SCAN+rVV10 finite displacements for the vibrations, at 0 K", "program": "dft", "known_error": "In our tests against measurements, in r²SCAN, electronic permittivities of main-group and closed-shell compounds were typically 4% too high (65 crystals), and static ones under 20 were 4% off (85, mostly measured at room temperature)."}, "notes": ["The indices and the reflectance, at normal incidence, hold well below the gap and above the vibrations, and the polarisability is by Clausius and Mossotti's relation. A single permittivity is a mean over directions, and the single index and the reflectance follow from the mean electronic permittivity. The principal indices are listed lowest first, and the birefringence is their spread.", "Tensors have x along a and y in the plane of a and b, and a Born tensor is that of the atom at its site's listed position, with a row for each direction of the field.", "The listed frequencies are harmonic, at Γ and transverse, with each degenerate set given once. Stability away from Γ wasn't calculated.", "The remaining notes are on the crystal's structure and ground state.", "The gap in r²SCAN+rVV10 is typically 20 to 30% too narrow, by our tests."], "structure": {"cell": {"a": 3.644, "c": 6.414}, "sites": [["Be", "2d", "1/3", "2/3", 0.124], ["Se", "2d", "1/3", "2/3", 0.7634]], "relaxed_in": "r²SCAN+rVV10", "starting_structure": "a calculated one from the Alexandria database"}, "values": {"static_permittivity": 6.38, "electronic_permittivity": 4.94, "ionic_permittivity": 1.44, "refractive_index": 2.22, "principal_refractive_indices": [2.059, 2.299, 2.299], "birefringence": 0.24, "reflectance_below_the_gap": 0.144, "electronic_polarisability_Å3_per_formula_unit": 5.0, "static_permittivity_tensor": [[7.17, 0, 0], [0, 7.17, 0], [0, 0, 4.8]], "electronic_permittivity_tensor": [[5.29, 0, 0], [0, 5.29, 0], [0, 0, 4.24]], "born_charges_e": [{"site": "Be", "mean": 1.41, "tensor": [[1.65, 0, 0], [0, 1.65, 0], [0, 0, 0.91]]}, {"site": "Se", "mean": -1.41, "tensor": [[-1.65, 0, 0], [0, -1.65, 0], [0, 0, -0.91]]}], "infrared_active_frequencies_cm-1": [489, 498], "permittivity_that_each_adds": [1.25, 0.19], "other_optical_frequencies_cm-1": [95, 199, 379, 512], "highest_polar_longitudinal_frequency_cm-1": 570}, "measured": ["Measured on BeSe (F-43m): electronic permittivity 6.1.", "Measured on BeSe (F-43m): highest zone-centre phonon 501 cm⁻¹ (film, Raman scattering)."], "ground_state": {"method": "r²SCAN+rVV10", "program": "dft", "energy_above_hull_meV_per_atom": 110, "magnetic_order": "none"}, "notes_on_the_results": {"notes": ["Of the 1.44 that the ions add to the mean permittivity, 1.25 comes from the vibration at 489 cm⁻¹ (kinetic energy 90% Be and 10% Se) and 0.19 from that at 498 cm⁻¹ (90% Be and 10% Se). The polar vibrations' mean frequency, weighted by what each adds and taken over inverse squares, is 490 cm⁻¹.", "The lowest optical vibration's kinetic energy is 93% Se, and the highest one's 93% Be.", "The structure's symmetry forbids piezoelectricity.", "The remaining notes are on the crystal's structure and ground state.", "The crystal's relaxation began in space group C2/m with 4 atoms in the primitive cell, and ended within 0.03 Å of the higher symmetry of space group P-3m1.", "The crystal lies 110 meV per atom above another structure of this formula, one from the Materials Project in space group F-43m."]}, "run_times": {"this_property": ["r²SCAN+rVV10 finite-difference Γ-point phonons with their ground state (4 atoms, 120 k-points): 8 s on 16 vCPUs (AMD EPYC).", "r²SCAN DFPT permittivity and Born charges with their ground state (4 atoms, 120 k-points, further k-points of its own for the field's response): 16 s on 4 vCPUs (AMD EPYC).", "Together these used 3.2 vCPU-minutes."]}}